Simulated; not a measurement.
{"formula": "VP4", "space_group": "C2/c", "property": "surface energy and band edges", "of": {"face": "(0 0 1)", "termination": "2 P, with V at 0.38 Å beneath it as cut"}, "method": {"name": "r²SCAN on a slab, with HSE06 for the band edges that are marked so", "program": "dft", "known_error": "Magnets with a gap are untested, and on ten faces of other crystals ionisation energies were on average 0.8 eV too low in r²SCAN and 0.4 eV off in HSE06, and up to 1.7 and 1.1 too low."}, "notes": ["The slab was started in the crystal's magnetic order, and no other was tried at the face.", "The band edges are the crystal's own, and leave out the face's states in the gap.", "The moments are sizes, for each element's outermost atoms, however deep those lie. Each is within a sphere whose radius is about 0.4 of its atom's shortest bond, so a change in that bond at the face changes the value by that alone.", "The cut breaks 6.8 V–P (2.47 Å) and 3.4 P–P (2.22 Å) bonds per nm², for the two new faces together.", "The slab's atoms weren't shaken in DFT, so any distortion that orders the orbitals at the face may have been missed. In our tests with a U on six faces whose ions have a choice of orbitals, shaking lowered two surface energies, by 12 and 23%.", "The slab is bare and stoichiometric. A learned potential (PET-OMat) chose its cut and starting positions, from which r²SCAN relaxed it, with its middle held. A reconstruction may have been missed.", "The remaining notes are on the crystal's structure and ground state.", "r²SCAN can choose the wrong magnetic order, or give one to a crystal that really has none."], "caution": "The crystal's structure or ground state is in some doubt; see the notes after the results.", "structure": {"cell": {"a": 5.308, "b": 11.088, "c": 6.072, "beta": 112.01}, "sites": [["V", "4e", 0, 0.0678, 0.25], ["P", "8f", 0.2227, 0.4112, 0.3228], ["P", "8f", 0.223, 0.2705, 0.8135]], "relaxed_in": "r²SCAN", "starting_structure": "a measured one from the Crystallography Open Database", "slab": {"atoms": 60, "thickness_A": 16.9, "surface_cell": {"a": 5.31, "b": 11.09, "gamma": 90.0}}}, "values": {"surface_energy_J_per_m2": 0.88, "ionisation_energy_eV": 5.22, "electron_affinity_eV": 4.93, "ionisation_energy_hse06_eV": 5.66, "electron_affinity_hse06_eV": 4.63, "gap_at_face_eV": 0.12, "empty_surface_states_below_conduction_bottom_eV": 0.17, "tensile_surface_stress_averaged_over_directions_N_per_m": 1.0, "outer_atoms_move_out_from_slab_middle_A": {"P": {"least": 0.0, "greatest": 0.19}}, "moment_within_spheres_of_topmost_atoms_μB": {"V": 1.54}, "their_moment_within_spheres_in_the_crystal_μB": {"V": 1.62}}, "ground_state": {"method": "r²SCAN", "program": "dft", "energy_above_hull_meV_per_atom": 0, "magnetic_order": "antiferromagnetic"}, "notes_on_the_results": {"notes": ["The remaining notes are on the crystal's structure and ground state.", "Calculated moments can open a gap as narrow as this crystal's in one that is really a metal, as r²SCAN's do in TaSe₂, though a real gap may also be wider."]}, "run_times": {"this_property": ["The learned potential PET-OMat, first guess at the structure, which DFT may not use (20 atoms): 10 s on 4 vCPUs (AMD EPYC).", "The learned potential PET-OMat, screening and relaxations of candidate slabs, 4 runs: from 71 s (at most 96 atoms, 1 face) to 3.7 min (at most 96 atoms, 12 faces) on 16 vCPUs, summing to 8.6 min.", "r²SCAN relaxation in a fixed cell, 7 runs (spin-polarised, cell with vacuum): from 34 s (40 atoms, 10 k-points, 6 steps) to 5.8 min (80 atoms, 24 k-points, 8 steps) on 16 vCPUs (AMD EPYC), summing to 12 min.", "r²SCAN single point, 12 runs (spin-polarised): from 11 s (20 atoms, 108 k-points) to 3.5 min (80 atoms, 54 k-points, cell with vacuum) on 16 vCPUs (AMD EPYC), summing to 11 min.", "r²SCAN single point with band energies, 4 runs (spin-polarised): from 9 s (20 atoms, 72 k-points, bands at 1 k-point) to 4.2 min (80 atoms, 54 k-points, bands at 17 k-points, cell with vacuum) on 16 vCPUs (AMD EPYC), summing to 9.2 min.", "r²SCAN single point with band energies (20 atoms, 24 k-points, bands at 1 k-point, spin-polarised): 16 s on 4 vCPUs (AMD EPYC).", "HSE06 single point with band energies (20 atoms, 24 k-points, bands at 5 k-points, spin-polarised): 66 s on 16 vCPUs (AMD EPYC).", "HSE06 single point, 2 runs (40 atoms, spin-polarised, cell with vacuum): 54 min (8 k-points) and 2.0 h (12 k-points) on 16 vCPUs (AMD EPYC).", "HSE06 single point, unfinished (60 atoms, 6 k-points, spin-polarised, cell with vacuum): 5.1 h on 16 vCPUs (AMD EPYC).", "Together these used 139 vCPU-hours.", "These runs were for 3 cuts of its faces together."]}}